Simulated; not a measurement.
{"formula": "HgSe", "space_group": "F-43m", "property": "a first look at the mean thermal expansion and, from orthorhombic up, each axis's", "method": {"name": "quasi-harmonic phonons in a learned potential, starting from the crystal as relaxed in r²SCAN+rVV10", "program": "the learned potential PET-OMat", "settings": {"potential": "PET-OMat"}, "run_in": "PET-OMat", "by_quantity": ["bulk modulus: PET-OMat, Reuss's bound at 300 K, on a structure that the potential relaxed and DFT didn't", "Grüneisen parameter, linear thermal expansion: PET-OMat, quasi-harmonic to first order, on a structure that the potential relaxed and DFT didn't, at 300 K", "heat capacity: PET-OMat, quasi-harmonic to first order, at constant pressure, on a structure that the potential relaxed and DFT didn't, at 300 K", "mean linear thermal expansion: PET-OMat, quasi-harmonic to first order, on a structure that the potential relaxed and DFT didn't"], "in_general": "The potential, not DFT, relaxes the crystal, whose phonons are calculated with it pulled and pushed. Grüneisen's relation gives the expansion, at the volume of 0 K. A potential's phonons can change erratically with strain. Which axis expands most is often wrong. The potential gives the forces and stresses. Our own scripts relax the crystal and take its compliance and force constants by finite differences, phonopy interpolates those, and the scripts sum over the modes.", "caveats": ["This first-order formula was chosen here over the full quasi-harmonic one because it matched measured expansions better, and this crystal may have been among those compared."]}, "notes": ["Thermal expansion, quasi-harmonic to first order, in the learned potential PET-OMat, which learned PBE. The potential itself relaxed the crystal, to 30.77 Å³ per atom, and every value here is for that structure, which DFT didn't relax. The phonons are on a dense mesh, with the crystal pulled and pushed a little. It leaves out electrons, spins, defects, melting and other changes of phase, and any anharmonicity beyond the modes' shift with strain."], "structure": {"cell": {"a": 6.144}, "sites": [["Hg", "4a", 0, 0, 0], ["Se", "4c", 0.25, 0.25, 0.25]], "relaxed_in": "r²SCAN+rVV10", "starting_structure": "a measured one from the Crystallography Open Database"}, "values": {"mean_linear_thermal_expansion_at_300_K_by_a_learned_potential_in_10⁻⁶/K": 11.6, "mean_linear_thermal_expansion_from_300_to_1000_K_by_a_learned_potential_in_10⁻⁶/K": 11.9, "mean_Grüneisen_parameter_at_300_K_by_a_learned_potential": 1.08, "thermal_pressure_coefficient_at_300_K_by_a_learned_potential_in_MPa/K": 1.42, "Reuss_bulk_modulus_at_300_K_by_a_learned_potential_in_GPa": "39.2 (and 41.4 at 0 K without vibrations)", "heat_capacity_at_constant_pressure_at_300_K_by_a_learned_potential_in_J/(K·mol_of_atoms)": 24.7, "thermal_expansion_along_a_at_300_K_by_a_learned_potential_in_10⁻⁶/K": 11.6, "thermal_expansion_along_b_at_300_K_by_a_learned_potential_in_10⁻⁶/K": 11.6, "thermal_expansion_along_c_at_300_K_by_a_learned_potential_in_10⁻⁶/K": 11.6}, "notes_on_the_results": {"notes": ["At 300 K the mean linear coefficient is 11.6 × 10⁻⁶/K. The mean coefficient is 8.5 at 100 K, 11.0 at 200 K, 11.8 at 400 K, 11.9 at 500 K, 12.0 at 700 K, 12.0 at 1000 K and 12.1 at 1300 K, and averages 11.9 from 300 to 1000 K. The modes and the stiffness are kept as at 0 K, so a real crystal's coefficient usually rises further when hot.", "At 300 K the coefficient is the mean Grüneisen parameter, 1.08, times the heat capacity, 1.31 J/(K cm³), over three times the bulk modulus, 40.7 GPa by Reuss's bound, all at the volume that zero-point motion gives at 0 K. The first two multiply to the thermal pressure coefficient, by which the pressure rises at fixed volume: 1.42 MPa/K.", "The lower half of the modes, at 42 cm⁻¹ on average and with 88% of their kinetic energy on Hg, have a Grüneisen parameter of 0.12, and add 0.6 × 10⁻⁶/K to the mean coefficient. For the upper half (146 cm⁻¹, 88% on Se) those are 2.08 and 11.0.", "Zero-point motion changes the static crystal's volume by +0.39%, and warming to 300 K by a further +0.74%. That takes the bulk modulus from the static crystal's 41.4 GPa to 39.2. The heat capacity at 300 K is 24.4 J/(K·mol of atoms) at constant volume, and 24.7 at constant pressure."]}, "run_times": {"this_calculation": ["The learned potential PET-OMat, relaxation (2 atoms): 8 s on 4 vCPUs (AMD EPYC).", "The learned potential PET-OMat, relaxation, and quasi-harmonic phonons in supercells (2-atom unit cell): 24 s on 4 vCPUs (AMD EPYC).", "Together these used 2.1 vCPU-minutes."]}}